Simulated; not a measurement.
{"material": "amorphous Hf₆₆Sr₃₄ oxynitride with 14% N", "family": "amorphous high-κ oxides", "design": {"base": "Hf", "second": "Sr", "second_percent": 34, "third": null, "third_percent": 0, "fourth": null, "fourth_percent": 0, "nitrogen": 14}, "nominal_atomic_percent": {"Hf": 25.87, "N": 8.51, "O": 52.29, "Sr": 13.33}, "method": "One cell of this glass, which learned potentials quenched from the melt and DFT then relaxed. One cell's values scatter about the glass's. Springs kept the hot anions from pairing. So fast a quench leaves more disorder than a real glass has, and the composition may really crystallise or unmix. VASP then calculated the cells in r²SCAN+rVV10 at one k-point, without spin. A cell counts as relaxed if no force is over 0.15 eV/Å. A learned potential proposes how the ions follow a strain or a field, and directions in which it slides are pinned. That can leave one cell's modulus a fifth too high. The moduli are Voigt's averages, an upper bound. Neighbours are counted within 1.32 times the cation's usual distance to its three nearest anions, and their means are over the cations. The mean bond length averages each kind of bond's median. The formation energy is from the elements' crystals and molecules, whose runs had their own cutoff and k-meshes, with no correction. The electrons' responses are plain r²SCAN's. The spectrum is of independent electrons on a finer mesh, with the empty bands raised by HSE06's shift. Tauc's line is fitted where α is 30,000 to 200,000 per cm, and no gap is given where it ends well below the cells' lowest transitions. The index is at 633 nm, from ε∞ in a finite field, with that spectrum's dispersion.", "check_against_measurements": {"summary": "Against measurements on dense films and bulk glasses of oxides and oxynitrides, this method's mean error, and its root-mean-square error in a change, were: density 1% low and 5% (45 cases); Young's modulus 18% low and 21% (29 cases); index 1% high and 3% (34 cases); dielectric constant κ 3% low and 37% (76 cases); Tauc gap 13% low and 23% (31 cases, and 1 with no value). Over amorphous materials of all sorts, they were 1% high and 2% for 50 bond lengths, and 1% high and 13% for 53 coordination numbers. No formation energy or thermal conductivity was compared.", "properties": {"density": {"bar": "met", "least_change_taken_as_resolved": "12%"}, "Young's modulus": {"bar": "missed, with an error in a change of 21% (23% among films), against a bar of 11% and 64% for predicting no change", "least_change_taken_as_resolved": "26%"}, "refractive index": {"bar": "missed, with an error in a change of 4.1% among films, against a bar of 3.5% and 19% for predicting no change", "least_change_taken_as_resolved": "7%"}, "dielectric constant κ": {"bar": "missed, with an error in a change of 37% (45% among films), against a bar of 15% and 90% for predicting no change", "least_change_taken_as_resolved": "57%"}, "Tauc gap": {"bar": "missed, with an error in a change of 23%, against a bar of 9% and 39% for predicting no change", "least_change_taken_as_resolved": "26%"}, "mean bond length": {"bar": "missed, with an error in a change of 2.7% among films, against a bar of 2% and 22% for predicting no change", "least_change_taken_as_resolved": "4%"}, "mean coordination number": {"bar": "missed, with an error in a change of 13% (15% among films), against a bar of 10% and 69% for predicting no change", "least_change_taken_as_resolved": "17%"}}}, "atoms_in_the_cell": {"Hf": 25, "N": 8, "O": 51, "Sr": 13}, "density_g_per_cm3": 7.731, "youngs_modulus_gpa": 90.73, "mean_coordination": 6.105, "mean_bond_length_angstrom": 2.28, "formation_energy_ev_per_atom": -3.311, "bulk_modulus_gpa": 101.861, "shear_modulus_gpa": 33.565, "failures": [], "structure_from_the_learned_potential": {"cubic_cell_side_angstrom": 11.21, "positions_angstrom": {"Hf": [[1.105, 7.027, 9.195], [10.319, 10.251, 4.397], [9.255, 11.117, 1.613], [9.375, 1.937, 5.623], [6.747, 3.303, 6.715], [10.32, 5.527, 0.437], [2.414, 7.06, 6.197], [10.73, 9.109, 7.579], [2.873, 9.992, 3.916], [6.452, 11.056, 0.268], [3.835, 1.45, 5.035], [9.544, 2.894, 2.066], [8.741, 7.227, 6.334], [7.386, 5.01, 9.109], [11.157, 5.211, 3.671], [6.625, 3.284, 0.537], [0.839, 10.732, 10.174], [0.818, 2.077, 3.863], [3.573, 8.803, 0.456], [3.24, 9.761, 7.293], [1.096, 1.195, 7.21], [7.907, 5.005, 3.98], [5.605, 6.593, 6.693], [1.101, 3.37, 10.248], [9.181, 8.996, 10.344]], "N": [[10.066, 10.635, 11.064], [9.465, 5.971, 4.947], [10.302, 3.279, 4.234], [10.554, 1.107, 2.597], [0.225, 5.308, 9.917], [1.978, 10.076, 0.441], [9.669, 9.006, 5.827], [1.5, 8.474, 7.446]], "O": [[7.222, 10.73, 2.128], [4.824, 11.022, 4.347], [7.381, 9.156, 11.197], [1.702, 2.816, 8.355], [7.239, 6.809, 8.185], [3.835, 8.865, 2.476], [2.036, 2.402, 5.639], [4.254, 7.757, 7.677], [8.333, 1.67, 0.777], [11.016, 11.058, 8.138], [5.496, 1.63, 0.829], [3.395, 8.699, 5.36], [10.24, 7.032, 7.726], [8.426, 4.141, 7.79], [11.208, 8.71, 9.677], [6.824, 5.202, 5.764], [2.376, 11.174, 8.597], [2.377, 7.378, 10.655], [4.977, 2.228, 6.644], [7.529, 3.47, 2.41], [6.722, 6.406, 3.243], [8.598, 0.268, 4.754], [4.683, 10.35, 10.944], [1.507, 3.816, 3.165], [2.553, 11.12, 5.962], [6.548, 3.2, 9.71], [5.049, 10.453, 7.654], [1.153, 6.011, 5.101], [9.44, 5.019, 2.358], [5.056, 7.527, 11.018], [0.92, 1.427, 10.654], [10.699, 3.457, 0.543], [2.481, 0.807, 3.399], [9.615, 9.476, 2.715], [11.178, 0.725, 5.36], [2.113, 5.846, 7.844], [4.048, 5.915, 5.552], [0.966, 9.502, 3.831], [5.412, 4.748, 0.884], [0.44, 6.139, 1.894], [7.664, 3.025, 4.966], [9.549, 7.378, 0.281], [8.215, 4.931, 10.96], [5.508, 4.845, 7.992], [2.8, 3.56, 11.076], [7.854, 1.642, 7.101], [6.975, 0.253, 9.654], [8.72, 9.304, 8.441], [10.549, 2.333, 7.244], [6.808, 8.059, 5.885], [4.578, 2.808, 3.873]], "Sr": [[6.02, 8.802, 9.17], [0.344, 8.516, 1.617], [6.581, 1.43, 3.408], [4.809, 1.201, 8.981], [3.291, 4.011, 6.952], [9.013, 1.492, 9.329], [7.369, 10.489, 6.715], [4.021, 5.526, 10.233], [3.917, 4.871, 3.043], [7.069, 6.805, 0.959], [6.175, 8.854, 3.632], [2.955, 1.26, 1.016], [10.914, 4.737, 7.144]]}}, "structure_relaxed_by_dft": {"cubic_cell_side_angstrom": 11.193, "positions_angstrom": {"Hf": [[1.093, 7.022, 9.18], [10.3, 10.234, 4.374], [9.225, 11.071, 1.595], [9.353, 1.927, 5.621], [6.739, 3.306, 6.721], [10.295, 5.503, 0.447], [2.415, 7.044, 6.193], [10.71, 9.106, 7.558], [2.866, 9.976, 3.896], [6.443, 11.061, 0.269], [3.821, 1.444, 5.027], [9.533, 2.869, 2.053], [8.728, 7.207, 6.325], [7.371, 4.998, 9.112], [11.144, 5.195, 3.668], [6.622, 3.298, 0.538], [0.852, 10.716, 10.152], [0.815, 2.058, 3.859], [3.57, 8.803, 0.45], [3.242, 9.736, 7.27], [1.102, 1.188, 7.19], [7.895, 4.977, 3.975], [5.607, 6.587, 6.697], [1.099, 3.361, 10.228], [9.18, 8.965, 10.314]], "N": [[10.056, 10.621, 11.026], [9.464, 5.947, 4.942], [10.277, 3.259, 4.208], [10.53, 1.072, 2.585], [0.213, 5.292, 9.887], [1.976, 10.083, 0.469], [9.658, 8.985, 5.807], [1.501, 8.468, 7.449]], "O": [[7.179, 10.711, 2.138], [4.813, 11.004, 4.338], [7.396, 9.174, 11.193], [1.704, 2.819, 8.337], [7.222, 6.8, 8.197], [3.822, 8.833, 2.47], [2.027, 2.404, 5.627], [4.247, 7.762, 7.668], [8.302, 1.648, 0.779], [10.997, 11.049, 8.127], [5.484, 1.644, 0.831], [3.376, 8.688, 5.349], [10.227, 7.03, 7.719], [8.426, 4.152, 7.778], [0.005, 8.71, 9.666], [6.823, 5.202, 5.76], [2.375, 11.165, 8.571], [2.363, 7.382, 10.661], [4.968, 2.229, 6.622], [7.518, 3.459, 2.409], [6.702, 6.385, 3.25], [8.572, 0.268, 4.739], [4.679, 10.347, 10.916], [1.497, 3.791, 3.137], [2.543, 11.108, 5.943], [6.532, 3.189, 9.688], [5.045, 10.455, 7.64], [1.159, 5.953, 5.126], [9.429, 4.999, 2.356], [5.06, 7.531, 10.994], [0.925, 1.424, 10.638], [10.665, 3.431, 0.507], [2.469, 0.798, 3.387], [9.583, 9.435, 2.704], [11.158, 0.717, 5.35], [2.139, 5.847, 7.856], [4.05, 5.912, 5.549], [0.959, 9.487, 3.819], [5.404, 4.764, 0.878], [0.445, 6.121, 1.884], [7.653, 3.026, 4.97], [9.526, 7.346, 0.275], [8.188, 4.897, 10.969], [5.509, 4.835, 7.979], [2.806, 3.561, 11.054], [7.844, 1.646, 7.098], [6.967, 0.258, 9.63], [8.697, 9.296, 8.419], [10.536, 2.324, 7.235], [6.798, 8.056, 5.893], [4.555, 2.798, 3.848]], "Sr": [[6.029, 8.816, 9.156], [0.349, 8.489, 1.613], [6.566, 1.424, 3.415], [4.785, 1.204, 8.977], [3.287, 4.009, 6.93], [9.033, 1.474, 9.318], [7.345, 10.487, 6.712], [3.999, 5.538, 10.209], [3.921, 4.887, 3.024], [7.063, 6.808, 0.972], [6.178, 8.849, 3.643], [2.965, 1.286, 1.026], [10.911, 4.724, 7.146]]}}, "run_times": ["melt and quench on the learned potential PET-MAD-S 1.6 (with VASP's single points, to correct its pressure), 6 runs (97 to 104 atoms): 5,399 to 8,267 s each on 4 vCPUs (AMD EPYC, Intel Xeon).", "r²SCAN+rVV10 relaxation in VASP, 6 runs (97 to 104 atoms): 332 to 894 s each on 16 vCPUs (AMD EPYC, Intel Xeon).", "r²SCAN response to a field in VASP, 4 runs (97 to 104 atoms): 1,707 to 2,622 s each on 16 vCPUs (AMD EPYC).", "r²SCAN+rVV10 force constants in VASP, 4 runs (97 to 104 atoms): 696 to 1,270 s each on 16 vCPUs (AMD EPYC, Intel Xeon).", "r²SCAN+rVV10 elastic constants in VASP, 6 runs (97 to 104 atoms): 1,125 to 2,381 s each on 16 vCPUs (AMD EPYC, Intel Xeon).", "HSE06 levels in VASP, 4 runs (97 to 104 atoms): 284 to 403 s each on 16 vCPUs (AMD EPYC, Intel Xeon).", "r²SCAN optical spectrum in VASP, 4 runs (97 to 104 atoms): 907 to 1,575 s each on 16 vCPUs (AMD EPYC)."]}